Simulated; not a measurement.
{"material": "amorphous Ta₃₁Hf₂₈Ti₂₁Ge₂₀ oxide", "nominal_atomic_percent": {"Ge": 6.34, "Hf": 8.87, "O": 68.3, "Ta": 9.83, "Ti": 6.66}, "how_its_cells_were_made": "The learned potential PET-MAD-S 1.6 cooled 6 melts of about 102 atoms (starting temperature 3900 to 4400 K) at 86 to 97 K/ps, with its pressure corrected to DFT's, to 45% of their starting temperature, and then to 300 K in a few ps. VASP, in r²SCAN+rVV10 without spin, then relaxed each glass's atoms and volume at 0 K. Springs kept the hot anions from pairing. So fast a quench leaves more disorder than a real glass has, and the composition may really crystallise or unmix.", "cell": "Number 2 of 6. One cell's values scatter about the glass's.", "atoms_in_the_cell": {"Ge": 7, "Hf": 9, "O": 69, "Ta": 10, "Ti": 6}, "structure": {"method": "A learned potential's quench, last relaxed in r²SCAN+rVV10 by our DFT code.", "cubic_cell_side_angstrom": 11.068, "positions_angstrom": {"Ge": [[11.07, 8.43, 1.35], [4.38, 1.33, 0.49], [10.32, 2.24, 0.77], [1.13, 9.49, 3.95], [5.2, 1.61, 6.17], [3.3, 3.65, 9.81], [5.82, 1.7, 3.18]], "Hf": [[8.52, 10.88, 2.27], [9.93, 10.34, 9.96], [1.91, 1.62, 7.63], [8.4, 4.14, 4.17], [1.84, 9.25, 7.3], [9.34, 2.26, 8.93], [10.97, 4.96, 2.53], [10.51, 6.99, 9.73], [5.28, 7.68, 8.07]], "O": [[5.78, 0.8, 10.67], [1.1, 6.02, 9.03], [7.06, 2.79, 3.69], [9.76, 1.7, 5.68], [10.98, 2.64, 7.75], [4.67, 1.55, 4.49], [0.36, 0.02, 4.05], [8.98, 2.96, 10.9], [0.31, 3.53, 1.2], [1.0, 7.17, 0.23], [6.74, 4.24, 10.52], [1.8, 7.33, 6.64], [4.94, 6.95, 6.09], [1.46, 8.95, 2.34], [3.85, 8.99, 7.14], [5.38, 9.46, 9.18], [10.72, 1.25, 10.42], [1.87, 5.14, 2.89], [4.81, 2.31, 1.85], [4.8, 4.81, 4.11], [3.57, 6.49, 8.56], [6.37, 5.58, 7.66], [9.52, 0.39, 8.4], [10.57, 3.6, 3.99], [10.52, 8.77, 8.46], [6.33, 9.07, 0.7], [4.8, 3.52, 9.03], [3.48, 8.3, 0.0], [3.02, 5.04, 10.83], [1.98, 8.47, 9.17], [3.8, 1.31, 7.15], [9.7, 1.34, 2.11], [8.42, 10.85, 0.19], [3.09, 2.18, 10.71], [7.31, 2.02, 8.75], [9.11, 7.12, 6.29], [2.19, 3.56, 8.45], [8.08, 9.43, 9.22], [5.42, 9.38, 4.69], [9.76, 9.26, 2.41], [8.76, 6.76, 8.65], [0.71, 9.98, 0.09], [0.7, 10.92, 6.8], [8.5, 4.21, 8.43], [9.18, 4.15, 6.08], [9.8, 5.54, 10.86], [3.5, 4.81, 6.41], [2.41, 9.51, 5.14], [0.64, 4.96, 6.32], [4.54, 6.33, 1.54], [6.89, 8.57, 6.97], [10.65, 7.0, 2.34], [9.48, 5.88, 3.97], [7.86, 8.4, 4.17], [10.86, 8.69, 4.84], [7.16, 5.33, 5.29], [7.38, 6.4, 1.1], [6.58, 0.26, 2.57], [3.47, 10.91, 0.69], [8.97, 9.82, 6.44], [3.36, 7.34, 3.93], [8.82, 4.28, 2.13], [5.78, 6.97, 9.94], [1.58, 2.3, 5.78], [5.86, 3.22, 6.56], [6.45, 0.34, 6.18], [8.55, 10.87, 4.35], [9.89, 8.4, 11.02], [2.25, 10.94, 8.9]], "Ta": [[10.23, 11.02, 5.53], [2.45, 9.93, 10.5], [2.08, 5.63, 7.32], [11.04, 3.24, 5.84], [6.63, 10.19, 10.32], [8.24, 5.56, 7.01], [7.16, 9.79, 5.4], [2.6, 6.81, 10.27], [3.61, 5.77, 3.05], [8.22, 4.81, 0.42]], "Ti": [[8.78, 8.45, 7.69], [6.57, 3.63, 8.74], [5.29, 5.0, 5.93], [4.06, 8.42, 5.31], [5.88, 7.25, 0.58], [9.51, 7.71, 3.9]]}}, "density": {"method": "The volume that VASP's r²SCAN+rVV10 gave after the learned potential's quench.", "known_error": "It was 4% from the measured density (root mean square) in 45 oxide glasses and dense films.", "g_per_cm3": 6.51}, "thermal_conductivity": {"method": "Calculated by the harmonic theory of Allen and Feldman, in r²SCAN+rVV10 without spin, by our plane-wave PAW DFT code. That relaxed the cell's atoms again at its volume, to 0.003 eV/Å, and found its force constants by perturbation theory, at 500 eV and Γ. They were interpolated to 4×4×4 wavevectors, with the long-ranged forces of the Born charges. A mode's diffusivity sums its couplings to the others by the heat flux, and we gave that sum's delta function a Gaussian's standard deviation of 1.1 meV, which is four spacings of the lower half of the modes. The modes have Bose–Einstein statistics, and the structure is frozen at every temperature. Anharmonicity, the long free paths of sound waves, any electrons' heat and a film's interfaces are left out.", "known_error": "It usually reads low, and it failed its check on films. For about 55 bulk oxide glasses at room temperature, it gave a median 0.8 of the measured value, and 0.65 to 1.1 for eight in ten. About a quarter of those were measured as diffusivities, which we multiplied by our own heat capacities. For 19 oxide and nitride films the median was 0.8 too, but that range was 0.5 to 1.6, and it predicted the changes between one laboratory's films no better than assuming none. In–Zn and In–Ga–Zn oxides read 0.45 to 0.75, and no oxide of Hf or Zr could be checked. Other temperatures are nearly unchecked, and the cold values can be much lower still, as Si₃N₄'s was at 100 K.", "at_300_k_w_per_m_k": 0.655, "along_x_y_and_z_at_300_k_w_per_m_k": [0.641, 0.68, 0.643], "by_temperature_w_per_m_k": {"100 K": 0.332, "150 K": 0.449, "200 K": 0.538, "250 K": 0.604, "300 K": 0.655, "400 K": 0.721, "500 K": 0.76, "600 K": 0.785}}, "dielectric_response": {"method": "Perturbation theory in r²SCAN+rVV10 by our DFT code, on a shifted 2×2×2 mesh, with the ions' part from the harmonic modes at Γ. One soft mode can dominate that part in a cell.", "known_error": "These weren't themselves checked against measurements. In 356 oxide cells both constants were a median 2% above those of a method in VASP, whose static constant erred by about 25% against measured oxides. That one was 1.6 to 1.8 times too high for five of nine films with much La or Zr, and only 0.4 to 0.6 of the four highest measured constants, those of Nb₂O₅, SrTa₂O₆, LaLuO₃ and a bismuth borate.", "electronic_dielectric_constant": 4.01, "static_dielectric_constant": 15.3, "mean_born_charges_e": {"Ge": 3.88, "Hf": 5.07, "O": -2.3, "Ta": 5.72, "Ti": 4.81}}, "run_times": ["r²SCAN+rVV10 relaxation, perturbation theory with a field and Allen–Feldman sums in our DFT code (101 atoms): 684 s on 16 vCPUs (AMD EPYC)."]}